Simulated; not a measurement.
{"formula": "LiSrScBr6", "space_group": "P-31c", "property": "spin–orbit splittings at the band edges", "method": {"name": "r²SCAN with spin–orbit coupling", "program": "dft", "known_error": "In our tests on 11 semiconductors with no atom heavier than tellurium, r²SCAN's split-off energies were typically 5% under the measured ones (in Carrier and Wei, arXiv:cond-mat/0403409), while its gaps are usually too narrow, and its spin splittings have had only one test against measurement (Sakano et al., arXiv:1205.3005)."}, "notes": ["The bands, and so the gap, were made self-consistent with spin–orbit coupling, with no atom moved.", "The crystal has an inversion, which with time reversal keeps every level twofold, so no band's spins are split.", "The remaining notes are on the crystal's structure and ground state.", "The gap of a halide in r²SCAN+rVV10 is typically 25 to 35% too narrow, by our tests."], "values": {"r²SCAN_gap_without_the_coupling_eV": 3.61, "r²SCAN_gap_with_the_coupling_eV": 3.48, "valence_top_at": "Γ", "conduction_bottom_at": "M", "valence_spin_splitting_meV": 0, "valence_spin_splitting_coefficient_α_eV_Å": 0, "conduction_spin_splitting_meV": 0, "conduction_spin_splitting_coefficient_α_eV_Å": 0}, "structure": {"cell": {"a": 6.887, "c": 13.043}, "sites": [["Li", "2c", "1/3", "2/3", 0.25], ["Sr", "2b", 0, 0, 0], ["Sc", "2d", "2/3", "1/3", 0.25], ["Br", "12i", 0.0063, 0.365, 0.6335]], "relaxed_in": "r²SCAN+rVV10", "starting_structure": "a calculated one from the Alexandria database"}, "ground_state": {"method": "r²SCAN+rVV10", "program": "dft", "energy_above_hull_meV_per_atom": 32, "magnetic_order": "none"}, "notes_on_the_results": {"notes": ["Without the coupling, neither edge is a threefold level that lies clear of the other bands, so no split-off energy is given."]}, "run_times": {"this_property": ["r²SCAN single point, 2 runs (18 atoms): 11 s (32 k-points) and 15 s (75 k-points) on 4 vCPUs (Intel Xeon).", "r²SCAN single point with band energies, 2 runs (18 atoms, 32 k-points): 8 s (bands at 26 k-points) and 11 s (bands at 21 k-points) on 16 vCPUs (Intel Xeon).", "r²SCAN+SOC single point with band energies (18 atoms, 32 k-points, with a search for the band edges over many further k-points): 15 s on 16 vCPUs (Intel Xeon).", "Together these used 11 vCPU-minutes."]}}